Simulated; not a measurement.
{"formula": "Sc2CHF", "space_group": "P3m1", "property": "relaxed structure and formation energy", "method": {"name": "r²SCAN", "program": "dft", "known_error": "On compounds other than oxides and halides in our tests, it missed measured formation enthalpies by 0.06 eV per atom and volumes by 1.6% on average. Its competing phases and elements may have used any of our builds. Put on one zero, their energies agreed within 0.13 meV per atom in nine of ten, but about one magnetic run in fifty ended in another state."}, "notes": ["A learned potential took the relaxation's first steps, and DFT finished it. No distortion of lower symmetry was looked for, except any that an order of spins or orbitals brings, so the crystal may be unstable against one.", "The hull is built from a list of measured and predicted phases of these elements, in the same method. Most of those were relaxed by a learned potential and then loosely by DFT, which in a few left the potential's cell as it was.", "In our tests the cohesive energies of 22 transition metals missed by 0.4 eV per atom on average, and a compound carries its elements' errors in proportion.", "The formation energy leaves out zero-point energy, which matters with so much hydrogen.", "A label such as Sc1 counts that element's sites, in the structure's order.", "The formation energy is relative to hcp Sc (ferromagnetic in r²SCAN, unlike the real metal; the moments lower that metal by about 40 meV per Sc atom), graphite, H₂ molecules and F₂ molecules.", "Our list of phases has no other structure of this formula, so none was compared.", "The gap in r²SCAN is typically 20 to 30% too narrow, by our tests."], "values": {"formation_energy_eV_per_atom": -1.696, "energy_above_hull_meV_per_atom": 25, "cohesive_energy_eV_per_atom": 5.47, "band_gap_eV": 1.33, "gap_is_direct": false, "least_direct_gap_eV": 1.69, "density_g_per_cm3": 3.52, "volume_Å3_per_atom": 11.49, "magnetic_order": "none", "dimensions_of_bonding": 3, "is_polar": true, "nearest_neighbours_Å": {"Sc–H": 2.09, "Sc–F": 2.25, "Sc–C": 2.28}, "neighbours": {"Sc1": "3 F at 2.25 Å, 3 C at 2.28 Å and 1 H at 2.64 Å", "Sc2": "3 H at 2.09 Å, 1 F at 2.28 Å and 3 C at 2.32 Å", "C": "6 Sc (3 at 2.28 and 3 at 2.32 Å)", "H": "4 Sc (3 at 2.09 and 1 at 2.64 Å)", "F": "4 Sc (3 at 2.25 and 1 at 2.28 Å)"}, "shortest_distances_of_other_pairs_Å": {"Sc–Sc": 3.15}, "lowest_mixture_of_other_formulas": [{"formula": "Sc2CF2", "space_group": "P-3m1", "share_of_atoms": 0.5, "formation_energy_eV_per_atom": -2.698, "structure_is_from": "OQMD"}, {"formula": "Sc2CH2", "space_group": "P-3m1", "share_of_atoms": 0.5, "formation_energy_eV_per_atom": -0.745, "structure_is_by_analogy": true}], "energy_above_that_mixture_meV_per_atom": 25}, "structure": {"cell": {"a": 3.345, "c": 5.93}, "sites": [["Sc", "1a", 0, 0, 0], ["Sc", "1b", "1/3", "2/3", 0.4206], ["C", "1c", "2/3", "1/3", 0.2035], ["H", "1a", 0, 0, 0.5545], ["F", "1b", "1/3", "2/3", 0.8056]], "relaxed_in": "r²SCAN", "before_relaxation": {"source": "a calculated one from the Open Quantum Materials Database", "space_group": "P3m1", "cell": {"a": 3.326, "c": 5.966}, "sites": [["Sc", "1a", 0, 0, 0], ["Sc", "1b", "1/3", "2/3", 0.4175], ["C", "1c", "2/3", "1/3", 0.2014], ["H", "1a", 0, 0, 0.5432], ["F", "1b", "1/3", "2/3", 0.801]]}}, "notes_on_the_results": {"notes": ["Through its 3 C, 1 H and 3 F, Sc1 shares edges with 12 Sc, and corners with 3 Sc. Through its 3 C, 3 H and 1 F, Sc2 shares edges with 12 Sc, and corners with 3 Sc.", "No moments survive from a start with parallel spins.", "The band gap is indirect, from A to L. The least direct gap lies at L."]}, "run_times": {"relaxation_and_ground_state": ["r²SCAN single point, 2 runs (5 atoms): 6 s (196 k-points, spin-polarised) and 9 s (847 k-points) on 4 vCPUs (Intel Xeon).", "r²SCAN relaxation (5 atoms, 196 k-points, 7 steps): 9 s on 4 vCPUs (Intel Xeon).", "r²SCAN single point with band energies, 3 runs (5 atoms, 196 k-points): from 4 s (bands at 12 k-points) to 7 s (bands at 133 k-points) on 4 vCPUs (Intel Xeon), summing to 16 s.", "Together these used 2.7 vCPU-minutes."]}}